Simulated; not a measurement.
{"formula": "RbNa2SbF6", "space_group": "R3", "property": "band gap", "method": {"name": "HSE06, without phonons or spin–orbit coupling, but for the values that name the coupling", "program": "dft"}, "notes": ["HSE06's band edges were sought on its k-mesh, at points where the ground state's bands lie at or near their edges, and where its own levels pointed to a narrower gap. So a place that symmetry doesn't fix is usually taken from those bands, and is only rough.", "The change that spin–orbit coupling makes to the gap is from HSE06 made self-consistent with it.", "Coordinates of k are in the reciprocal axes of the conventional cell."], "structure": {"cell": {"a": 6.178, "c": 14.504}, "sites": [["Rb", "3a", 0, 0, 0], ["Na", "3a", 0, 0, 0.2337], ["Na", "3a", 0, 0, 0.7501], ["Sb", "3a", 0, 0, 0.5256], ["F", "9b", 0.0067, 0.3705, 0.4902], ["F", "9b", 0.1222, 0.7186, 0.2897]], "relaxed_in": "r²SCAN", "starting_structure": "a calculated one from the Alexandria database"}, "values": {"band_gap_eV": 5.96, "gap_type": "indirect", "valence_top_at": "near k = (0, 0.39, 1.38)", "conduction_bottom_at": "zone-boundary point k = (0, 0, 1.5)", "least_direct_gap_eV": 6.03, "least_direct_gap_at": "zone-boundary point k = (0, 0, 1.5)", "band_gap_with_spin_orbit_eV": 5.92, "least_direct_gap_with_spin_orbit_eV": 5.99}, "ground_state": {"method": "r²SCAN", "program": "dft", "energy_above_hull_meV_per_atom": 41, "band_gap_eV": 5.09, "band_gap_with_spin_orbit_eV": 5.04, "magnetic_order": "none"}, "notes_on_the_results": {"on_the_method": {"known_error": "In our tests on ten ionic halides to which it gave 4 to 6 eV, HSE06 was 1.1 to 2.6 eV narrower than the measured band gap."}}, "run_times": {"this_property": ["HSE06 single point with band energies, 2 runs (10 atoms, 3×3×3 k-mesh): 11 s (bands at 2 k-points) and 12 s (bands at 4 k-points) on 16 vCPUs (Intel Xeon).", "HSE06+SOC single point with band energies (10 atoms, 3×3×3 k-mesh, bands at 2 k-points): 48 s on 16 vCPUs (AMD EPYC).", "Together these used 19 vCPU-minutes."]}}